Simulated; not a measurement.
{"formula": "Ca2AuGa3Al4", "space_group": "P-4m2", "property": "orbital make-up of the electronic states", "method": {"name": "r²SCAN, with Löwdin's projections of the states", "program": "our DFT code", "known_error": "In our tests on 61 crystals, our DFT code and VASP agreed within 0.05 eV on a centre and 1 point on a share nine times in ten, but another choice of orbitals often changes a share by 10 to 60% of itself, and typically moves a centre by 0.1 eV, or by 0.3 for an early metal's d and 0.7 for a metal's p."}, "notes": ["Our DFT code projects the states on free atoms' orbitals, made orthogonal by Löwdin's method, and our own script averages over energy, so counts and shares are approximate.", "A shell's centre is the mean energy of the middle 80% of its filled states, over all its element's atoms, and its marks are the means around their 10% and 90% points. Its count includes its share of the bonds, so a formally empty shell has one too.", "Energies are from the Fermi level, and states are counted down to −12 eV, or −17 for Ga 4s, Ga 4p and Al 3p. A shell may have gaps between its marks, so its centre is a mean and needn't be a level. Weight in a distant band can pull a mark far out, and the centre too.", "Densities of states are of both spins, and are converged to about 5%, except beside narrow peaks and in dips. Those at the Fermi level are averaged over about 0.1 eV, so beside a steep edge they take in its tail.", "The rest of the states lies in shells that aren't named, such as most elements' outer s, or in no orbital, as between the atoms. Most metals' empty p shells aren't projected on, so their neighbours' counts and shares take in part of that weight.", "The empty d shell of Ca is projected on for the shares, and not for the counts.", "The d shell of Ca is wide enough to take in part of the neighbours' states, so its weight at the Fermi level can be too high.", "These states are calculated without spin–orbit coupling, which would split Au 5d."], "values": {"filled_shells": {"Au 5d": {"electrons_per_atom": 9.6, "centre_eV": -5.55, "lower_mark_eV": -6.6, "upper_mark_eV": -3.9}, "Ga 4s": {"electrons_per_atom": 1.1, "centre_eV": -7.05, "lower_mark_eV": -9.7, "upper_mark_eV": -2.6}, "Ga 4p": {"electrons_per_atom": 2.7, "centre_eV": -3.21, "lower_mark_eV": -7.0, "upper_mark_eV": -0.8}, "Al 3p": {"electrons_per_atom": 2.3, "centre_eV": -3.65, "lower_mark_eV": -8.4, "upper_mark_eV": -0.8}}, "states_at_the_fermi_level_per_eV_per_atom": 0.21, "mean_states_per_eV_per_atom_in_ranges_from_the_fermi_level": {"−1.5 to 0 eV": 0.34, "−0.3 to 0 eV": 0.25, "0 to 0.3 eV": 0.23, "0 to 1.5 eV": 0.3}, "shares_at_the_fermi_level_percent": {"Al 3p": 32, "Ga 4p": 26, "Ca 3d": 21, "Au 5d": 4, "Ga 4s": 2, "the rest": 15}, "states_at_the_fermi_level_per_eV_per_atom_of_its_element": {"Ca 3d": 0.22, "Au 5d": 0.078, "Ga 4s": 0.016, "Ga 4p": 0.19, "Al 3p": 0.17}}, "structure": {"cell": {"a": 4.245, "c": 11.009}, "sites": [["Ca", "2g", 0, 0.5, 0.2444], ["Au", "1a", 0, 0, 0], ["Ga", "1b", 0.5, 0.5, 0], ["Ga", "2g", 0, 0.5, 0.6399], ["Al", "1c", 0.5, 0.5, 0.5], ["Al", "1d", 0, 0, 0.5], ["Al", "2g", 0, 0.5, 0.8672]], "relaxed_in": "r²SCAN", "starting_structure": "a calculated one from the Alexandria database"}, "ground_state": {"method": "r²SCAN", "program": "our DFT code", "energy_above_hull_meV_per_atom": 56, "magnetic_order": "none"}, "notes_on_the_results": {"notes": ["Within 1.5 eV of the Fermi level the density of states, per eV and atom and averaged over about 0.1 eV, is highest (0.47) at −1.30 eV. Within 1.5 eV of the Fermi level it is lowest (0.21) at +0.05 eV."]}, "run_times": {"this_property": ["Our DFT code, r²SCAN single point with density of states, 2 runs (10 atoms, 324 k-points, 1,536-point k-mesh for the density of states): 25 to 27 s each on 16 vCPUs (AMD EPYC).", "Of these, the runs added for the analysis of the shells (methods run: r²SCAN) used 7.2 vCPU-minutes.", "Of these, the runs added for the analysis of the Fermi level (methods run: r²SCAN) used 6.7 vCPU-minutes.", "A calculation may also rest on runs that weren't added for it."]}}